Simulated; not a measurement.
{"formula": "TiF4", "space_group": "C2/c", "property": "effective masses", "method": {"name": "r²SCAN+rVV10 without spin–orbit coupling or phonons, as the bare bands' conductivity masses, averaged over each edge's carriers at 300 K", "program": "The DFT code and BoltzTraP2 26.3.1"}, "notes": ["A carrier's mass is the harmonic mean over directions.", "The distance to the next band is the least at one k-point, among the states within 0.1 eV of the edge.", "Coordinates of k are in the reciprocal axes of the conventional cell.", "The remaining notes are on the crystal's structure and ground state.", "The gap of a halide in r²SCAN+rVV10 is typically 25 to 35% too narrow, by our tests."], "caution": "Some of these results are doubtful; see the notes after them.", "values": {"electron_mass_mₑ": 10, "electron_masses_by_direction_mₑ": {"at 4° from c": 7.2, "along b": 8.9, "at 4° from the normal to the bc plane": 24}, "electron_density_of_states_mass_mₑ": 13, "effective_density_of_conduction_states_at_300_K_per_cm3": 1.2e+21, "conduction_bottom_at": "near k = (0.2, 0, 0.25)", "distance_to_the_next_conduction_band_eV": 0.0, "hole_mass_mₑ": 7.8, "hole_masses_by_direction_mₑ": {"at 6° from a": 5.1, "along b": 6.5, "at 6° from the normal to the ab plane": 28}, "hole_density_of_states_mass_mₑ": 9.0, "effective_density_of_valence_states_at_300_K_per_cm3": 6.8e+20, "valence_top_at": "zone-boundary point k = (0, 1, 0)", "distance_to_the_next_valence_band_eV": 0.0}, "structure": {"cell": {"a": 5.564, "b": 11.514, "c": 4.853, "beta": 124.2}, "sites": [["Ti", "4e", 0, 0.0907, 0.25], ["F", "8f", 0.2163, 0.0499, 0.7059], ["F", "8f", 0.252, 0.1843, 0.265]], "relaxed_in": "r²SCAN+rVV10", "starting_structure": "a calculated one from the Alexandria database"}, "ground_state": {"method": "r²SCAN+rVV10", "program": "dft", "energy_above_hull_meV_per_atom": 30, "magnetic_order": "none"}, "notes_on_the_results": {"notes": ["The remaining notes are on the crystal's structure and ground state.", "The crystal lies 30 meV per atom above another structure of this formula, one from our own calculations in space group P-42_1m.", "Another structure of this formula, one from the Materials Project in space group Pnma, lies 21 meV per atom below the crystal."], "on_the_method": {"known_error": "We have no test on bands as narrow as its electrons' and holes', whose masses depend strongly on the functional, and whose real carriers often hop as small polarons."}}, "run_times": {"this_property": ["r²SCAN+rVV10 single point with band energies, 4 runs (10 atoms, 75 k-points): from 7 s (bands at 126 k-points) to 10 s (bands at 320 k-points) on 16 vCPUs (AMD EPYC), summing to 34 s.", "r²SCAN+rVV10 single point with band energies, 2 runs (10 atoms, 75 k-points): 5 s (bands at 1 k-point) and 9 s (bands at 80 k-points) on 4 vCPUs (AMD EPYC).", "BoltzTraP2, band interpolation and Boltzmann transport (10 atoms, 13 bands, 471 irreducible k-points): 12 s on 4 vCPUs (AMD EPYC).", "Together these used 11 vCPU-minutes."]}}